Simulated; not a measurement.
{"material": "AlN with Ca on 12.5% of the cation sites and Si on 12.5% of the cation sites, stress-free", "series": ["AlN with 6 X on cation sites and 6 Si on cation sites, in a cell of 48 formula units, stress-free: the element X changes", "AlN with 6 Ca on cation sites and 6 X on cation sites, in a cell of 48 formula units, stress-free: the element X changes", "AlN with n Ca on cation sites and n Si on cation sites, in a cell of 48 formula units, stress-free: the number n changes"], "method": "Plane-wave PAW DFT in our DFT code, with static nuclei, in a neutral periodic cell of 48 formula units, Al36Ca6Si6N48. Structures were searched with the learned potential PET-MAD, which also proposed the steps, and relaxed on r²SCAN+rVV10's forces at the k-point (¼, ¼, ¼). Values in r²SCAN, PBEsol and LDA are each relaxed again in that functional, on its own lattice, and HSE06's are single points on the r²SCAN+rVV10 structures. Energies, gaps and charges are taken on four k-points that include Γ, after a search for lower electronic states, which also tries spin in the main method, and in the others if the gap is narrow. A gap is between the last filled and the first empty level there, a defect's included. The smooth cutoff is centred at 570 eV, or 510 eV in HSE06. The cell's size and c/a are free, and it keeps its hexagonal shape. The cations are in one fixed quasi-random arrangement. Coordinations are Hoppe's effective ones, with their weighted bond lengths. The dopants' and vacancies' sites aren't searched again in the reversed state, so it can differ in energy. Uniform reversal is a climbing elastic band on which the columns of atoms along c are held in step. The atoms are otherwise free. A barrier is its top over the starting state. That top wasn't tested for a second unstable direction, so a lower way may lie beside it. The polarisation is half the charge that a reversal moves along c, by Berry phases. Those phases, and the images' and the reversed state's energies, are at (¼, ¼, ¼). The steepest slope is the field along c at which the band's own path would run downhill throughout. Nothing is relaxed in a field, so it only estimates the intrinsic coercive field. Real films switch by nuclei and moving walls, at lower fields. The free path holds no atoms, and its barrier depends on the cell's size. It was searched with PET-MAD, on which its way between the saddles rests. The other methods have only the saddle that is highest in the main one.", "known_errors": ["The checks against measurements give mean differences, for r²SCAN+rVV10 unless another method is named. Our marks were set beforehand. A value's is in brackets, and changes between compositions or stresses have to be within 50% of their size, with 80% going the right way.", "The polarisation, against the remanent one of AlScN, AlBN, AlYN, AlGdN, GaScN and ZnMgO films: 7% off on 15 values (mark 10%); the changes are 37% off; 6 of 6 go the right way. This met our marks.", "The steepest slope of a uniform reversal's energy against its polarisation, in stress-free cells, against alloy films' coercive fields: 4.0 times as large on 9 values (mark 50%). This missed our marks. In clamped AlScN it's 6 times. Films switch by nuclei and moving walls.", "That slope's relative changes, against those of coercive fields: the changes are 39% off; 12 of 14 go the right way. This met our marks.", "Barriers have no measured values. Other dopants weren't checked, nor the effects of vacancies.", "VASP's r²SCAN+rVV10 differs by 1% on 6 barriers (of 228 meV per formula unit on average).", "In undoped crystals, on 24 barriers (of 409 meV per formula unit on average), the differences from the RPA are 3% for r²SCAN+rVV10, 4% for r²SCAN, 8% for PBEsol, 4% for LDA and 2% for HSE06.", "The free path is searched twice, the second time harder, and the lower sound one is kept. ", "Our DFT code warns that the Berry phases' mesh is coarse, but 2×2×4 k-points changed 7 polarisations by 0.2% at most.", "Another quasi-random arrangement of the dopants changed 12 uniform barriers by 4% on average, and 19 meV per formula unit at most."], "starting_state": {"r²SCAN+rVV10": {"a_A": 3.165, "c_A": 5.048, "c_over_a": 1.595, "mean_u": 0.3829, "least_and_most_buckling_of_a_column_A": [0.2, 0.74], "volume_per_cation_site_A3": 21.89, "by_element": {"Al": {"coordination": 3.8, "bond_A": 1.892, "bader_charge_e": 2.49}, "Si": {"coordination": 3.9, "bond_A": 1.78, "bader_charge_e": 3.13}, "Ca": {"coordination": 4.0, "bond_A": 2.237, "bader_charge_e": 1.42}, "N": {"coordination": 3.5, "bond_A": 1.876, "bader_charge_e": -2.44}}}, "gap_eV": {"r²SCAN+rVV10": 3.0, "HSE06": 3.77}}, "uniform_reversal": {"by the layered hexagonal structure": {"motion": "Each buckled layer flattens, and buckles the other way.", "barrier_meV_per_formula_unit": {"r²SCAN+rVV10": 273.7, "r²SCAN": 284.0, "PBEsol": 226.5, "LDA": 222.9, "HSE06": 271.6}, "polarisation_uC_per_cm2": {"r²SCAN+rVV10": 129.8, "r²SCAN": 129.5, "PBEsol": 128.7, "LDA": 130.7}, "steepest_slope_as_a_field_there_and_back_MV_per_cm": {"r²SCAN+rVV10": [35.0, 34.2], "r²SCAN": [36.5, 35.4], "PBEsol": [30.1, 28.9], "LDA": [30.2, 29.6]}, "reversed_state's_energy_meV_per_formula_unit": {"r²SCAN+rVV10": -7.2, "r²SCAN": -6.8, "PBEsol": -6.5, "LDA": -7.0}, "r²SCAN+rVV10": {"anions'_mean_travel_against_the_cations_A": 1.182, "effective_charge_of_an_anion_over_that_travel_e": -3.0, "images": {"charge_switched_uC_per_cm2": [0.0, 5.9, 15.3, 29.6, 51.1, 82.0, 118.4, 167.5, 203.2, 227.9, 243.9, 253.7, 259.6], "energy_meV_per_formula_unit": [0.0, 15.6, 59.6, 125.1, 200.3, 258.1, 273.8, 260.6, 205.3, 123.7, 51.7, 7.4, -7.2], "largest_force_left_eV_per_A": 0.05}}, "top": {"r²SCAN+rVV10": {"a_A": 3.354, "c_A": 4.239, "c_over_a": 1.264, "mean_u": 0.4909, "least_and_most_buckling_of_a_column_A": [0.02, 0.06], "volume_per_cation_site_A3": 20.65, "by_element": {"Al": {"coordination": 4.3, "bond_A": 1.944, "bader_charge_e": 2.51}, "Si": {"coordination": 4.3, "bond_A": 1.841, "bader_charge_e": 3.12}, "Ca": {"coordination": 4.8, "bond_A": 2.224, "bader_charge_e": 1.39}, "N": {"coordination": 4.0, "bond_A": 1.936, "bader_charge_e": -2.45}}}, "gap_eV": {"r²SCAN+rVV10": 2.77, "HSE06": 3.6}}}}, "lowest_free_path_found": {"search": "PET-MAD relaxed 10 paths, towards 1 reversed state. The one that was kept, by its r²SCAN+rVV10 top, began as the route by the layered hexagonal structure, taken by single columns. It has 23 high summits in PET-MAD, of which r²SCAN+rVV10 refined 1.", "barrier_meV_per_formula_unit": {"r²SCAN+rVV10": 68.7, "r²SCAN": 64.7, "PBEsol": 67.3, "LDA": 70.9, "HSE06": 64.5}, "r²SCAN+rVV10": {"barrier_eV_per_cell": 3.3, "barrier_over_the_lowest_uniform_one": 0.25, "columns_at_the_top": {"under a fifth of the way": 8, "on their way": 1, "over four fifths of the way": 15}}, "top": {"r²SCAN+rVV10": {"a_A": 3.164, "c_A": 5.157, "c_over_a": 1.63, "mean_u": 0.5377, "least_and_most_buckling_of_a_column_A": [-0.8, 0.77], "volume_per_cation_site_A3": 22.35, "by_element": {"Al": {"coordination": 3.8, "bond_A": 1.888, "bader_charge_e": 2.49}, "Si": {"coordination": 3.8, "bond_A": 1.774, "bader_charge_e": 3.13}, "Ca": {"coordination": 3.9, "bond_A": 2.243, "bader_charge_e": 1.43}, "N": {"coordination": 3.5, "bond_A": 1.871, "bader_charge_e": -2.44}}}, "gap_eV": {"r²SCAN+rVV10": 3.0, "HSE06": 3.78}}}, "changes": {"from": "AlN, stress-free", "the barrier to uniform reversal by the layered hexagonal structure, in meV per formula unit": {"r²SCAN+rVV10": 47.5, "r²SCAN": 49.2, "PBEsol": 32.0, "LDA": 28.8, "HSE06": 48.0, "methods_agree_on_the_sign": "yes"}, "the barrier on the lowest free path found, in meV per formula unit": {"r²SCAN+rVV10": -26.3, "r²SCAN": -26.7, "PBEsol": -25.2, "LDA": -25.1, "HSE06": -27.5, "methods_agree_on_the_sign": "yes"}, "the polarisation that reverses by the layered hexagonal structure, in μC/cm²": {"r²SCAN+rVV10": -5.2, "r²SCAN": -5.2, "PBEsol": -5.1, "LDA": -5.3, "methods_agree_on_the_sign": "yes"}}, "r²SCAN+rVV10_structure_at_the_top_by_the_layered_hexagonal_structure": {"cell_A": [[10.063, 0.0, 0.0], [0.0, 11.62, 0.0], [0.0, 0.0, 8.477]], "fractional_positions": {"Al": "0.0007 0.9947 0.9793; 0.1616 0.2579 0.9748; 0.9990 0.1679 0.2208; 0.1608 0.4171 0.2184; 0.9990 0.9989 0.4668; 0.1612 0.2568 0.4711; 0.9951 0.1660 0.7249; 0.1518 0.4172 0.7267; 0.9975 0.5009 0.9728; 0.9949 0.6605 0.2262; 0.1675 0.9173 0.2278; 0.9980 0.5009 0.4735; 0.1546 0.7451 0.4692; 0.9896 0.6630 0.7204; 0.1576 0.9063 0.7195; 0.3324 0.1786 0.2255; 0.4945 0.4245 0.2232; 0.4976 0.2597 0.4739; 0.3217 0.5010 0.9576; 0.5083 0.7359 0.9858; 0.5069 0.9285 0.2180; 0.5147 0.7392 0.4600; 0.5147 0.9009 0.7304; 0.8323 0.2551 0.9714; 0.6660 0.1787 0.2333; 0.6730 0.9969 0.4681; 0.8353 0.2490 0.4746; 0.6685 0.1698 0.7122; 0.8397 0.4134 0.7208; 0.6755 0.4963 0.9706; 0.8377 0.7501 0.9773; 0.8341 0.9200 0.2220; 0.6737 0.5007 0.4766; 0.8344 0.7522 0.4685; 0.6857 0.6652 0.7260; 0.8391 0.9155 0.7231", "Si": "0.1564 0.7455 0.9803; 0.5006 0.2661 0.9749; 0.3300 0.6528 0.2225; 0.3223 0.5021 0.4864; 0.8371 0.4147 0.2262; 0.6744 0.6546 0.2211", "Ca": "0.3334 0.9998 0.9685; 0.3417 0.9983 0.4761; 0.3276 0.1578 0.7217; 0.5016 0.4282 0.7210; 0.3325 0.6908 0.7220; 0.6725 0.0122 0.9726", "N": "0.9994 0.0030 0.2183; 0.1560 0.2562 0.2153; 0.9976 0.1666 0.4639; 0.1671 0.4266 0.4605; 0.0036 0.0029 0.7182; 0.1405 0.2612 0.7196; 0.9952 0.1644 0.9726; 0.1585 0.4226 0.9721; 0.9878 0.4942 0.2204; 0.1719 0.7338 0.2125; 0.9940 0.6620 0.4595; 0.1453 0.9013 0.4560; 0.9940 0.5015 0.7169; 0.1327 0.7519 0.7277; 0.0035 0.6636 0.9805; 0.1468 0.8930 0.9840; 0.3321 0.0068 0.2197; 0.5054 0.2626 0.2202; 0.3299 0.1963 0.4520; 0.4895 0.4367 0.4529; 0.3374 0.9416 0.7199; 0.5145 0.2472 0.7195; 0.3421 0.2042 0.9880; 0.4987 0.4256 0.9872; 0.3219 0.5016 0.2201; 0.5024 0.7010 0.2200; 0.3260 0.6571 0.4467; 0.5288 0.8940 0.4381; 0.3035 0.5000 0.7098; 0.5365 0.7450 0.7166; 0.3205 0.6663 0.9902; 0.5120 0.8889 0.9975; 0.6776 0.0147 0.2337; 0.8354 0.2629 0.2191; 0.6671 0.1757 0.4660; 0.8364 0.4143 0.4590; 0.6702 0.0009 0.6989; 0.8341 0.2512 0.7183; 0.6575 0.2030 0.9721; 0.8387 0.4176 0.9776; 0.6845 0.4964 0.2201; 0.8253 0.7443 0.2185; 0.6790 0.6595 0.4476; 0.8389 0.9138 0.4657; 0.6968 0.5093 0.7167; 0.8368 0.7503 0.7178; 0.6782 0.6574 0.9894; 0.8508 0.9056 0.9693"}}, "run_times": ["one route's r²SCAN+rVV10 relaxations and elastic bands in our DFT code, with starts and steps from PET-MAD (96 atoms): 781 s on 8 vCPUs (AMD EPYC).", "a search for paths with PET-MAD, and its r²SCAN+rVV10 saddles in our DFT code, 2 runs (96 atoms): 2,764 to 7,474 s each on 16 vCPUs (AMD EPYC).", "r²SCAN+rVV10 single points in our DFT code, with a search for lower electronic states and Bader charges (96 atoms): 271 s on 16 vCPUs (AMD EPYC).", "the phases, bands and saddle relaxed again in r²SCAN, in our DFT code, with steps from PET-MAD (96 atoms): 489 s on 8 vCPUs (AMD EPYC).", "r²SCAN single points in our DFT code, with a search for lower electronic states (96 atoms): 60 s on 16 vCPUs (AMD EPYC).", "the phases, bands and saddle relaxed again in PBEsol, in our DFT code, with steps from PET-MAD (96 atoms): 531 s on 8 vCPUs (AMD EPYC).", "PBEsol single points in our DFT code, with a search for lower electronic states (96 atoms): 47 s on 16 vCPUs (AMD EPYC).", "the phases, bands and saddle relaxed again in LDA, in our DFT code, with steps from PET-MAD (96 atoms): 465 s on 8 vCPUs (AMD EPYC).", "LDA single points in our DFT code, with a search for lower electronic states (96 atoms): 46 s on 16 vCPUs (Intel Xeon).", "HSE06 single points in our DFT code, with a search for lower electronic states (96 atoms): 42 s on one H200.", "r²SCAN+rVV10 single points in our DFT code, with a search for lower electronic states and Berry phases (96 atoms): 96 s on 16 vCPUs (AMD EPYC).", "r²SCAN single points in our DFT code, with a search for lower electronic states and Berry phases (96 atoms): 97 s on 16 vCPUs (AMD EPYC).", "PBEsol single points in our DFT code, with a search for lower electronic states and Berry phases (96 atoms): 75 s on 16 vCPUs (AMD EPYC).", "LDA single points in our DFT code, with a search for lower electronic states and Berry phases (96 atoms): 59 s on 16 vCPUs (AMD EPYC)."]}